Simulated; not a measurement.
{"formula": "YAg(SO4)2", "space_group": "P2_1/m", "property": "electronic permittivity and Born charges", "method": {"name": "HSE06 perturbation theory, with the ions held, on the structure from r²SCAN", "program": "dft", "known_error": "In our tests of HSE06 on 19 crystals without moments, the electronic permittivity was typically 2% from the measured one, and at worst 35% too low."}, "notes": ["The indices and the reflectance, at normal incidence, hold well below the gap and above the vibrations, and the polarisability is by Clausius and Mossotti's relation. A single permittivity is a mean over directions, and the single index and the reflectance follow from the mean electronic permittivity. The principal indices are listed lowest first, and the birefringence is their spread.", "Tensors have x along a and y in the plane of a and b, and a Born tensor is that of the atom at its site's listed position, with a row for each direction of the field. An element's sites are numbered in the structure's order.", "The structure's stability wasn't tested in HSE06.", "The remaining notes are on the crystal's structure and ground state.", "r²SCAN puts Cu's and Ag's filled d levels too high, so such a compound's gap is typically 0.8 to 1.5 eV too narrow, and can close."], "structure": {"cell": {"a": 4.712, "b": 6.862, "c": 9.926, "beta": 95.3}, "sites": [["Ag", "2e", 0.1595, 0.25, 0.36], ["Y", "2e", 0.1576, 0.25, 0.8305], ["S", "2e", 0.631, 0.25, 0.0721], ["S", "2e", 0.6834, 0.25, 0.6061], ["O", "2e", 0.3157, 0.25, 0.0612], ["O", "2e", 0.3839, 0.25, 0.6395], ["O", "2e", 0.6911, 0.25, 0.4602], ["O", "2e", 0.7108, 0.25, 0.9291], ["O", "4f", 0.1623, 0.5803, 0.3263], ["O", "4f", 0.2547, 0.5759, 0.8562]], "relaxed_in": "r²SCAN", "starting_structure": "a guess, made by putting other elements into another crystal's structure, and relaxing or resizing it with learned potentials"}, "values": {"electronic_permittivity": 2.74, "refractive_index": 1.66, "principal_refractive_indices": [1.629, 1.654, 1.682], "birefringence": 0.054, "reflectance_below_the_gap": 0.061, "electronic_polarisability_Å3_per_formula_unit": 14.0, "electronic_permittivity_tensor": [[2.72, 0, 0.09], [0, 2.74, 0], [0.09, 0, 2.76]], "born_charges_e": [{"site": "Ag", "mean": 1.39, "tensor": [[1.33, 0, 0.07], [0, 1.59, 0], [0.06, 0, 1.26]]}, {"site": "Y", "mean": 3.95, "tensor": [[3.98, 0, 0.27], [0, 3.83, 0], [0.29, 0, 4.05]]}, {"site": "S1", "mean": 3.85, "tensor": [[3.55, 0, 0.03], [0, 4.22, 0], [0.46, 0, 3.79]]}, {"site": "S2", "mean": 3.64, "tensor": [[3.91, 0, 0.25], [0, 3.21, 0], [-0.07, 0, 3.79]]}, {"site": "O1", "mean": -1.52, "tensor": [[-2.1, 0, -0.32], [0, -0.98, 0], [-0.4, 0, -1.49]]}, {"site": "O2", "mean": -1.69, "tensor": [[-2.59, 0, 0.79], [0, -0.82, 0], [0.61, 0, -1.65]]}, {"site": "O3", "mean": -1.41, "tensor": [[-1.3, 0, 0.05], [0, -0.79, 0], [0.16, 0, -2.12]]}, {"site": "O4", "mean": -1.64, "tensor": [[-1.79, 0, 0.52], [0, -0.95, 0], [0.52, 0, -2.17]]}, {"site": "O5", "mean": -1.6, "tensor": [[-1.41, -0.27, -0.57], [-0.33, -1.96, -0.28], [-0.46, -0.12, -1.43]]}, {"site": "O6", "mean": -1.69, "tensor": [[-1.08, -0.39, -0.26], [-0.51, -2.69, -0.64], [-0.35, -0.67, -1.3]]}]}, "ground_state": {"method": "r²SCAN", "program": "dft", "energy_above_hull_meV_per_atom": 0, "magnetic_order": "none"}, "run_times": {"this_property": ["HSE06 single point (24 atoms, 12 k-points): 24 s on 16 vCPUs (Intel Xeon).", "HSE06 DFPT permittivity and Born charges with their ground state (24 atoms, 12 k-points, further k-points of its own for the field's response): 58 s on 16 vCPUs (AMD EPYC).", "Together these used 22 vCPU-minutes."]}}